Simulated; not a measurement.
{"formula": "Ni2MnSn", "space_group": "Fm-3m", "property": "relaxed structure and ground state", "method": {"name": "B3LYP", "program": "dft", "in_general": "The crystal is relaxed with density functional theory in a plane-wave PAW code, using B3LYP, a hybrid functional that was fitted to molecules, with a fifth of exact exchange, with spin. DFT starts from a learned potential's guess (PET-MAD or PET-OMat) where that lies near the starting structure, and from the starting structure too where the guess goes far. A few collinear magnetic orders are tried wherever a moment survives, and the relaxation keeps the starting symmetry unless such an order lowers it. All this is at 0 K, for perfectly ordered crystals, without zero-point energy, spin–orbit coupling, a Hubbard U or long-range dispersion forces. Here r²SCAN relaxes each crystal first and searches its magnetic orders. B3LYP then relaxes it again on a coarser k-mesh, and its energy is corrected to the usual mesh by the change that r²SCAN shows between the two. In HSE06, where we tested it, that leaves an error of about 2 meV per atom in an insulator, and up to 20 in a metal. Where both functionals give a crystal no moments and a gap of over 0.15 eV, and r²SCAN shows that the coarser mesh displaces its structure, that is corrected in the same way.", "caveats": ["Elemental Ni's magnetic order and energy are in doubt, since its d orbitals have several states. In our tests in HSE06, a ferromagnet of lower symmetry lay 0.05 eV per atom below the cubic one that was compared.", "In a magnetic alloy or element, B3LYP has several states of the d orbitals, and one of lower symmetry may lie below this one. In our tests in HSE06 one did in four of eight such metals, by 0.04 to 0.21 eV per atom. Opposed spins can themselves lower the symmetry and reach such a state, so the difference between the two orders may be off by as much."]}, "notes": ["In a magnetic alloy or element, B3LYP has several states of the d orbitals, and one of lower symmetry may lie below this one. In our tests in HSE06 one did in four of eight such metals, by 0.04 to 0.21 eV per atom. Opposed spins can themselves lower the symmetry and reach such a state, so the difference between the two orders may be off by as much.", "B3LYP began from r²SCAN's result, and ran on a coarser k-mesh. Its energy is corrected to the usual mesh by the change that r²SCAN shows between the two, which in a metal leaves it uncertain by 5 to 20 meV per atom.", "Elemental Ni's magnetic order and energy are in doubt, since its d orbitals have several states. In our tests in HSE06, a ferromagnet of lower symmetry lay 0.05 eV per atom below the cubic one that was compared."], "values": {"volume_Å3_per_atom": 14.4, "density_g_per_cm3": 8.39, "formation_energy_eV_per_atom": -0.235, "band_gap_eV": 0.0, "magnetic_order": "ferromagnetic", "net_spin_moment_μB_per_formula_unit": 4.33, "largest_atomic_spin_moment_μB": 4.07}, "structure": {"cell": {"a": 6.13}, "sites": [["Ni", "8c", 0.25, 0.25, 0.25], ["Mn", "4a", 0, 0, 0], ["Sn", "4b", 0.5, 0.5, 0.5]], "relaxed_in": "B3LYP", "starting_structure": "a measured one from the Crystallography Open Database", "before_relaxation": {"space_group": "Fm-3m", "cell": {"a": 6.06}, "sites": [["Ni", "8c", 0.25, 0.25, 0.25], ["Mn", "4a", 0, 0, 0], ["Sn", "4b", 0.5, 0.5, 0.5]]}}, "measured": ["Measured at an unlisted temperature: a = 6.060 Å (Physica Status Solidi, Sectio A: Applied Research 76, K117, 1983; COD 1537755). The relaxed volume is 3.5% larger."], "notes_on_the_results": {"notes": ["Relaxed Ni₂MnSn: space group Fm-3m, 4 atoms in the primitive cell, 14.40 Å³ per atom, 8.39 g/cm³", "Neighbours: Ni has 4 Mn at 2.65 Å, 4 Sn at 2.65 Å and 6 Ni at 3.06 Å. Mn has 8 Ni at 2.65 Å and 6 Sn at 3.06 Å. Sn has 8 Ni at 2.65 Å and 6 Mn at 3.06 Å.", "Formation energy: −0.235 eV per atom, from ferromagnetic fcc Ni (space group Fm-3m), antiferromagnetic δ-Mn (space group Im-3m, not its usual form) and grey Sn (space group Fd-3m).", "Magnetism: ferromagnetic, with a net moment of 4.33 μB per formula unit (μ₀M = 0.875 T). The moments within atomic spheres, whose radii are about 0.4 of each atom's shortest bond and so grow with it, are Ni 0.15, Mn 4.07, Sn −0.04 μB. r²SCAN searched the magnetic orders from five collinear starts, and its best with opposed spins was then relaxed in B3LYP too. In B3LYP that lies 39 meV per Mn above parallel spins, give or take 80 on these k-meshes, which is too little to rank them. In r²SCAN itself, the best order with opposed spins lies 83 meV per Mn above parallel spins.", "r²SCAN had relaxed the crystal to 13.63 Å³ per atom.", "Band gap (B3LYP): none, so it is a metal."]}, "run_times": {"this_calculation": ["r²SCAN single point, 10 runs (spin-polarised): from 3 s (4 atoms, 6×6×6 k-mesh) to 13 s (8 atoms, 864 k-points) on 4 vCPUs, summing to 72 s.", "r²SCAN single point, 2 runs (spin-polarised): 13 s (16 atoms, 432 k-points) and 13 s (8 atoms, 864 k-points) on 16 vCPUs (AMD EPYC).", "r²SCAN relaxation (4 atoms, 9×9×9 k-mesh, spin-polarised, 5 steps): 4 s on 4 vCPUs (AMD EPYC).", "r²SCAN relaxation, 3 runs (spin-polarised): from 7 s (8 atoms, 392 k-points, 5 steps) to 15 s (4 atoms, 16×16×16 k-mesh, 4 steps) on 16 vCPUs, summing to 31 s.", "B3LYP single point, 4 runs (spin-polarised): from 64 s (4 atoms, 8×8×8 k-mesh) to 4.1 min (8 atoms, 256 k-points) on 16 vCPUs, summing to 9.5 min.", "B3LYP relaxation, 2 runs (spin-polarised): 2.7 min (4 atoms, 8×8×8 k-mesh, 4 steps) and 78 min (8 atoms, 256 k-points, 15 steps) on 16 vCPUs (AMD EPYC).", "Together these used 24 vCPU-hours."]}}